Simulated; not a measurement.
{"formula": "Sr4Pd3Si", "space_group": "Pmm2", "property": "Bader charges", "method": {"name": "r²SCAN, with Bader's analysis of the density", "program": "our DFT code", "known_error": "In our tests on over 100 crystals, our DFT code's and VASP's mean charges of an element differed by 0.01 e in the median, and by about 0.3 e at most, in perchlorates, where our DFT code's match a calculation with all the electrons."}, "notes": ["A Bader charge is not an oxidation state: in a salt it's usually smaller, and in an alloy it also counts how the atoms share the space.", "Our own script averages the atoms' charges, and gives any maximum of the density on a bond between two like atoms of a non-metal or metalloid to those atoms.", "Electrons between the atoms, as in an electride, count as an atom's unless the density has a maximum there."], "values": {"mean_charges_e": {"Sr": 1.31, "Pd": -1.42, "Si": -0.98}, "mean_basin_volumes_Å3": {"Sr": 21.9, "Pd": 35.3, "Si": 32.9}}, "structure": {"cell": {"a": 4.417, "b": 4.512, "c": 11.357}, "sites": [["Sr", "1a", 0, 0, 0], ["Sr", "1b", 0, 0.5, 0.49], ["Sr", "1c", 0.5, 0, 0.7103], ["Sr", "1d", 0.5, 0.5, 0.218], ["Pd", "1a", 0, 0, 0.2834], ["Pd", "1b", 0, 0.5, 0.8145], ["Pd", "1c", 0.5, 0, 0.4281], ["Si", "1d", 0.5, 0.5, 0.9021]], "relaxed_in": "r²SCAN", "starting_structure": "a calculated one from the Alexandria database"}, "ground_state": {"method": "r²SCAN", "program": "our DFT code", "energy_above_hull_meV_per_atom": 56, "magnetic_order": "none"}, "run_times": {"this_property": ["Our DFT code, r²SCAN single point with Bader charges (8 atoms, 384 k-points): 36 s on 4 vCPUs (AMD EPYC)."]}}